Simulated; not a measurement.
{"formula": "NbBO4", "space_group": "I4_1/amd", "property": "lattice thermal conductivity", "of": {"temperature_K": 300}, "method": {"name": "the phonons' Boltzmann equation with three-phonon, four-phonon and isotope scattering, and wave-like tunnelling between branches, on forces from r²SCAN", "program": "The DFT code, phono3py 4.13 and FourPhonon 1.3, with our own scripts for the force constants", "known_error": "In our test of r²SCAN near 300 K on 44 crystals that are bonded in three dimensions, it lay typically 13% above single crystals' measured values and 50% above polycrystals', and one in ten was off by a factor of 2."}, "notes": ["The crystal is taken as perfectly ordered, and any mixing of its elements on one kind of site, as in a solid solution, would usually lower the conductivity, and greatly if their masses differ widely.", "The conductivity is a mean over directions, for the perfect lattice as it is at 0 K, whether or not that survives to this temperature.", "The force constants were fitted to the forces in 76 randomly displaced supercells, with Born charges found by perturbation theory with r²SCAN.", "The strongest bonds set the cubic forces' share, which says little of a loosely held atom.", "The carriers' medians are weighted by the heat that each mode carries, and that of the free path needn't be the product of the other two. These medians follow whichever modes still carry the heat, so more scattering can raise them.", "Branches are counted from the lowest at each wavevector.", "The phonons' mesh has 686 wavevectors, and a listed mode's share of the heat is that of all its equivalent wavevectors together. The modes nearest Γ also stand for the longer waves that the mesh misses, so their shares, and those of the lowest frequencies, depend on the mesh.", "Tunnelling between branches is in the conductivity, and is left out of the shares of the heat and of the medians.", "The grains' walls are taken to scatter every phonon. The values by axis within one grain have the bulk crystal's tunnelling.", "Wavevectors q are in the reciprocal axes of the conventional cell.", "The remaining notes are on the crystal's structure and ground state.", "In a wide-gap oxide of Ti, V, Nb, Ta, Mo or W, the gap in r²SCAN is typically 0 to 15% below the measured edge of absorption, by our tests."], "values": {"conductivity_W_per_m_K": 38, "conductivity_by_axis_W_per_m_K": {"a": 35, "b": 35, "c": 46}, "isotopically_pure_conductivity_W_per_m_K": 39, "conductivity_in_100_nm_grains_W_per_m_K": 19, "conductivity_by_axis_within_one_100_nm_grain_W_per_m_K": {"a": 17, "b": 17, "c": 21}, "frequency_below_which_heat_is_carried_in_100_nm_grains_cm-1": {"50%": 162, "90%": 339}, "percent_of_heat_by_the_lowest_three_branches_in_100_nm_grains": 62, "lattice_thermal_diffusivity_mm2_per_s": 14, "isochoric_heat_capacity_MJ_per_m3_K": 2.79, "heat_carriers": {"median_free_path_nm": 110, "median_speed_km_per_s": 5.0, "median_lifetime_ps": 20, "percent_of_heat_capacity_that_carries_half_the_heat": 1.1}, "frequency_below_which_heat_is_carried_cm-1": {"50%": 117, "90%": 280}, "percent_of_heat_by_frequency_cm-1": {"0 to 50": 13, "50 to 100": 28, "100 to 150": 27, "150 to 200": 12, "200 to 250": 6, "250 to 300": 7, "300 to 350": 3, "over 350": 5}, "percent_of_heat_by_branch": {"1": 35, "2": 21, "3": 22, "4": 5, "5": 2, "6": 2, "7 to 36": 12}, "modes_that_carry_the_most_heat": [{"branch": 1, "at": "q = (1/7, 0, 0)", "equivalent_wavevectors": 4, "frequency_cm-1": 30, "speed_km_per_s": 3.9, "lifetime_ps": 450, "percent_of_heat": 7.0}, {"branch": 3, "at": "q = (1/7, 0, 1/7)", "equivalent_wavevectors": 8, "frequency_cm-1": 118, "speed_km_per_s": 9.7, "lifetime_ps": 28, "percent_of_heat": 4.9}, {"branch": 3, "at": "q = (0, 0, 1/7)", "equivalent_wavevectors": 2, "frequency_cm-1": 95, "speed_km_per_s": 11, "lifetime_ps": 65, "percent_of_heat": 4.5}, {"branch": 1, "at": "q = (1/7, 0, 1/7)", "equivalent_wavevectors": 8, "frequency_cm-1": 57, "speed_km_per_s": 5.0, "lifetime_ps": 68, "percent_of_heat": 3.3}, {"branch": 3, "at": "q = (1/7, 1/7, 1/7)", "equivalent_wavevectors": 8, "frequency_cm-1": 131, "speed_km_per_s": 9.1, "lifetime_ps": 24, "percent_of_heat": 3.2}, {"branch": 2, "at": "q = (1/7, 0, 0)", "equivalent_wavevectors": 4, "frequency_cm-1": 42, "speed_km_per_s": 5.5, "lifetime_ps": 90, "percent_of_heat": 2.8}, {"branch": 3, "at": "q = (1/7, 0, 0)", "equivalent_wavevectors": 4, "frequency_cm-1": 77, "speed_km_per_s": 9.8, "lifetime_ps": 23, "percent_of_heat": 2.2}, {"branch": 2, "at": "q = (1/7, 0, 1/7)", "equivalent_wavevectors": 8, "frequency_cm-1": 70, "speed_km_per_s": 5.9, "lifetime_ps": 29, "percent_of_heat": 1.9}], "heat_capacity_weighted_anharmonic_linewidth_percent_of_frequency": 0.65, "cubic_forces_at_classical_thermal_displacements_percent_of_harmonic": 10, "four_phonon_percent_of_heat_carrying_phonons_scattering": 2, "tunnelling_percent_of_conductivity": 1}, "structure": {"origin_choice": 2, "cell": {"a": 6.238, "c": 5.474}, "sites": [["Nb", "4a", 0, 0.75, 0.125], ["B", "4b", 0, 0.25, 0.375], ["O", "16h", 0, 0.0719, 0.2]], "relaxed_in": "r²SCAN", "starting_structure": "a measured one from the Crystallography Open Database"}, "ground_state": {"method": "r²SCAN", "program": "dft", "energy_above_hull_meV_per_atom": 0, "magnetic_order": "none"}, "notes_on_the_results": {"notes": ["The conductivity would be 2% higher without four-phonon scattering, and 1% higher in the relaxation-time approximation.", "Our own correction for the longest sound waves, which phono3py's mesh samples poorly, gives 15% of the conductivity.", "By the fitted force constants, the lowest optical mode at Γ is 153 cm⁻¹, moving the atoms mostly perpendicular to c, with 100% of its kinetic energy on O; and the lowest mode of the waves that double the cell, at the zone-boundary point q = (0, 0, 1), is 123 cm⁻¹, moving the atoms mostly perpendicular to c, with 75% of its kinetic energy on Nb and 20% on O.", "A separate calculation of its harmonic spectrum, by frozen waves, found no imaginary mode at its own wavevectors."]}, "run_times": {"this_property": ["Drawing of randomly displaced supercells: 2 s on 4 vCPUs (AMD EPYC).", "r²SCAN single point, 64 runs: from 7 s (36 atoms, 9 k-points) to 27 s (60 atoms, 2×2×2 k-mesh) on 4 vCPUs (AMD EPYC), summing to 17 min.", "r²SCAN single point, 16 runs (60 atoms): from 7 s (9 k-points) to 14 s (12 k-points) on 16 vCPUs (AMD EPYC), summing to 2.6 min.", "r²SCAN DFPT permittivity and Born charges with their ground state (12 atoms, 5×5×5 k-mesh, further k-points of its own for the field's response): 9 s on 16 vCPUs (AMD EPYC).", "phono3py and FourPhonon, phonon Boltzmann transport with three-phonon scattering and randomly sampled four-phonon processes, after a fit of force constants to given forces (12 atoms, 686 three-phonon q-points): 3.2 min on 16 vCPUs (AMD EPYC).", "Together these used 2.7 vCPU-hours."]}}